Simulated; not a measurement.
{"formula": "C18H10F8", "space_group": "P-1", "property": "Bader charges", "method": {"name": "r²SCAN+rVV10, with Bader's analysis of the density", "program": "our DFT code", "known_error": "In our tests on over 100 crystals, our DFT code's and VASP's mean charges of an element differed by 0.01 e in the median, and by about 0.3 e at most, in perchlorates, where our DFT code's match a calculation with all the electrons."}, "notes": ["Sites are numbered by element in the order of the structure's list, and are given only where an element's atoms differ by 0.05 e or more.", "A Bader charge is not an oxidation state: in a salt it's usually smaller, and in an alloy it also counts how the atoms share the space.", "Our own script averages the atoms' charges, and gives any maximum of the density on a bond between two like atoms of a non-metal or metalloid to those atoms.", "The remaining notes are on the crystal's structure and ground state.", "In a crystal of molecules, the gap in r²SCAN+rVV10 was typically 35 to 45% narrower than by G₀W₀ in our tests."], "values": {"mean_charges_e": {"C": 0.26, "H": 0.08, "F": -0.68}, "charges_of_unlike_sites_e": {"C1": 0.03, "C2": 0.47, "C3": -0.02, "C4": 0.02, "C5": 0.0, "C6": 1.82, "C7": -0.03, "C8": 0.0, "C9": 0.02, "H1": 0.05, "H2": 0.1, "H3": 0.12, "H4": 0.06, "H5": 0.08}, "mean_basin_volumes_Å3": {"C": 9.6, "H": 6.0, "F": 15.0}}, "structure": {"cell": {"a": 4.716, "b": 7.601, "c": 10.931, "alpha": 104.68, "beta": 96.3, "gamma": 103.74}, "sites": [["C", "2i", 0.0374, 0.4042, 0.3531], ["C", "2i", 0.0536, 0.2554, 0.4014], ["C", "2i", 0.1205, 0.0087, 0.0487], ["C", "2i", 0.1581, 0.9178, 0.6421], ["C", "2i", 0.2012, 0.6216, 0.7427], ["C", "2i", 0.2117, 0.4591, 0.7957], ["C", "2i", 0.3281, 0.1749, 0.1078], ["C", "2i", 0.3929, 0.9414, 0.7378], ["C", "2i", 0.4232, 0.7959, 0.7915], ["H", "2i", 0.1312, 0.8801, 0.073], ["H", "2i", 0.14, 0.0321, 0.6024], ["H", "2i", 0.2093, 0.5366, 0.3894], ["H", "2i", 0.305, 0.2961, 0.0767], ["H", "2i", 0.4419, 0.923, 0.2285], ["F", "2i", 0.0178, 0.695, 0.2621], ["F", "2i", 0.2029, 0.5019, 0.9227], ["F", "2i", 0.2847, 0.2808, 0.495], ["F", "2i", 0.4606, 0.4023, 0.7819]], "relaxed_in": "r²SCAN+rVV10", "starting_structure": "a measured one from the Crystallography Open Database"}, "ground_state": {"method": "r²SCAN+rVV10", "program": "our DFT code", "energy_above_hull_meV_per_atom": 262, "magnetic_order": "none"}, "notes_on_the_results": {"notes": ["The basins leave out 3% of the cell, where the density is under 0.001 electrons per bohr³.", "The remaining notes are on the crystal's structure and ground state.", "Its volume ends 5% smaller than in the measured structure from which it began. The calculation leaves out thermal and zero-point expansion."]}, "run_times": {"this_property": ["Our DFT code, r²SCAN+rVV10 single point with Bader charges (36 atoms, 120 k-points): 21 s on 16 vCPUs (AMD EPYC)."]}}